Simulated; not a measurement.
{"formula": "K2CdZnF6", "space_group": "Fm-3m", "property": "spin–orbit splittings at the band edges", "method": {"name": "r²SCAN with spin–orbit coupling", "program": "dft", "known_error": "In our tests on 11 semiconductors with no atom heavier than tellurium, r²SCAN's split-off energies were typically 5% under the measured ones (in Carrier and Wei, arXiv:cond-mat/0403409), while its gaps are usually too narrow, and its spin splittings have had only one test against measurement (Sakano et al., arXiv:1205.3005)."}, "notes": ["The bands, and so the gap, were made self-consistent with spin–orbit coupling, with no atom moved.", "The crystal has an inversion, which with time reversal keeps every level twofold, so no band's spins are split.", "The remaining notes are on the crystal's structure and ground state.", "The gap of a halide in r²SCAN is typically 25 to 35% too narrow, by our tests."], "structure": {"cell": {"a": 8.421}, "sites": [["K", "8c", 0.25, 0.25, 0.25], ["Cd", "4a", 0, 0, 0], ["Zn", "4b", 0.5, 0.5, 0.5], ["F", "24e", 0.2609, 0, 0]], "relaxed_in": "r²SCAN", "starting_structure": "a calculated one from the Alexandria database"}, "values": {"r²SCAN_gap_without_the_coupling_eV": 4.06, "r²SCAN_gap_with_the_coupling_eV": 4.06, "valence_top_at": "Γ", "conduction_bottom_at": "Γ", "valence_spin_splitting_meV": 0, "valence_spin_splitting_coefficient_α_eV_Å": 0, "conduction_spin_splitting_meV": 0, "conduction_spin_splitting_coefficient_α_eV_Å": 0}, "ground_state": {"method": "r²SCAN", "program": "dft", "energy_above_hull_meV_per_atom": 10, "magnetic_order": "none"}, "notes_on_the_results": {"notes": ["Without the coupling, neither edge is a threefold level that lies clear of the other bands, so no split-off energy is given."]}, "run_times": {"this_property": ["r²SCAN+SOC single point with band energies (10 atoms, 4×4×4 k-mesh, with a search for the band edges over many further k-points): 6 s on 16 vCPUs (Intel Xeon)."]}}